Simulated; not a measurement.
{"formula": "W5Si3", "space_group": "I4/mcm", "property": "dilute substitutional solute", "of": {"solute": "Ru"}, "method": {"name": "r²SCAN supercell, relaxed in a fixed cell and corrected for its strain", "program": "dft", "known_error": "In pure non-magnetic metals, plain r²SCAN missed 22 measured heats of solution by 0.13 eV on average and up to 0.5, 32 changes of volume by 0.6 Å³ and up to 3.8, with transition metals' the worst, and 18 bindings with a vacancy by 0.07 eV and up to 0.2, and all three heats at saturation were 0.3 to 0.7 eV too high; no compound was checked."}, "notes": ["One atom of Ru took the place of one of W or Si in a supercell of 48 atoms that repeats every 9.6 Å, and the atoms were relaxed in the fixed cell. Each of four unlike sites was calculated.", "No site between the atoms was calculated. Each relaxation kept its starting symmetry, so a lower form with less would have been missed. Zero-point motion and the entropy of vibrations are left out.", "An element's sites are numbered in the order in which the structure lists them.", "The values leave out spin–orbit coupling."], "values": {"replaces": "W", "site": ["W", "16k", 0.0755, 0.2236, 0], "heat_of_solution_from_its_element_eV": -0.17, "chemical_potential_of_the_replaced_atom_for_that_heat_from_its_element_eV": 0.0, "heat_of_solution_at_saturation_eV": 0.68, "change_of_volume_Å3_per_solute_atom": -1.4}, "structure": {"cell": {"a": 9.618, "c": 4.941}, "sites": [["W", "4b", 0, 0.5, 0.25], ["W", "16k", 0.0755, 0.2236, 0], ["Si", "4a", 0, 0, 0.25], ["Si", "8h", 0.1678, 0.6678, 0]], "relaxed_in": "r²SCAN", "starting_structure": "a calculated one from the Materials Project"}, "ground_state": {"method": "r²SCAN", "program": "dft", "energy_above_hull_meV_per_atom": 20, "magnetic_order": "none"}, "notes_on_the_results": {"notes": ["Its heat of solution on W2 is −0.17 eV, counted from hcp Ru (space group P6_3/mmc), so dissolving it gives off heat. That is for the growth of the host that favours the solute most, with a chemical potential, counted from the element at 0 K, of 0.00 eV for W, in equilibrium with solid W₃Si₄ from Alexandria. It would be −0.06 eV on W1, 0.19 eV on Si2 and 0.39 eV on Si1, in the growth that favours each. At saturation the heat on W2 is 0.68 eV, with chemical potentials, counted from the elements at 0 K, of −0.85 eV for Ru and 0.00 eV for W, in equilibrium with solid W₂Si from OQMD and solid Ru₂Si₃ from the Materials Project. That heat depends on how stable solid W₂Si really is, for which only a predicted structure was used. The higher that is, the less dissolves. The host lies 20 meV per atom above its competing phases, which set the chemical potentials. Its own atoms' are on average that much higher, and one element's may be several times that, which would shift the heats.", "Relaxing moves the nearest atoms: 6 Si by 0.04 Å inwards on average; 5 W by 0.02 Å outwards on average. By the cell's stress and the host's bulk modulus, each atom of Ru would shrink the crystal by 1.4 Å³, or 10% of a mean atom's volume. The Ru has next to no moment."]}, "run_times": {"this_property": ["Choice of a supercell: 3 s on 16 vCPUs (AMD EPYC).", "r²SCAN single point, 11 runs: from 33 s (48 atoms, 3×3×3 k-mesh, spin-polarised) to 2.1 min (48 atoms, 200 k-points) on 16 vCPUs (AMD EPYC), summing to 12 min.", "r²SCAN relaxation in a fixed cell, 8 runs (48 atoms, 3×3×3 k-mesh): from 23 s (4 steps) to 45 s (6 steps) on 16 vCPUs (AMD EPYC), summing to 4.5 min.", "Together these used 4.3 vCPU-hours.", "Its runs, timed or not, include those on the perfect crystal, but not any shared ones behind its elements' energies and its competing phases."]}}